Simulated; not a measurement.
{"series": "On the (110) face of a rutile dioxide, a metal atom takes 1 SCH₃", "what_changes": "the compound", "about": "These values are gathered from the members' own records, and the series may have further members that aren't given here. A pair of members is compared in the methods that have both. The methods disagree on it if two put it in opposite orders, each by more than any stated margin, and it's otherwise too close to tell if one is within that margin. Signs are counted likewise. A percentage is null where the mean size is within the margin. Agreement between methods doesn't show that they're right.", "quantities": [{"quantity": "the energy to take up the last ligand from its acid, in eV", "methods_and_checks": ["A model of a step in thermal atomic layer etching. Materials and reagents are varied systematically, so this pair needn't be a known or workable etch. Each value is the energy of its equation's right side less the left, so a large positive one is a very unfavourable step. What isn't in square brackets is a gas. Each gas is the one written molecule, though some would condense or form dimers, as those of Al and Ga do strongly. Plane-wave PAW DFT, with no zero-point terms. Learned potentials proposed the structures, r²SCAN+rVV10 converged them, and any other method is a single point on those. RPBE has no dispersion term, so can put a state that dispersion binds, as it does a large adsorbed molecule, far too high. This sort missed our check against whether acetylacetone etches oxide powders continuously, a little or not at all, which tests only an order. Over 9 cases, the energy of an atom's whole removal from one flat face in r²SCAN+rVV10 put 7 of 20 like pairs (35%) in the measured order, where the mark was 75% and chance gives 50%. So these energies alone don't tell which oxides an acid etches. No other acid was tested. Split afterwards, 4 of 6 pairs of one valence were right, but only 3 of the other 14. The likely reason is that these energies lack the entropy of the gas that is used up, and so favour a metal that takes more ligands. With two or more ligands on the atom, one search alone can miss a far lower form. "], "members": [{"member": "SnO₂", "note": "[surface] + CH₃SH → [Sn with 1 SCH₃, 1 H]. Its own record lists a doubt.", "r²SCAN+rVV10": -2.3, "HSE06-D3(BJ)": -2.42, "rev-vdW-DF2": -2.01, "RPBE": -1.15}, {"member": "TiO₂", "note": "[surface] + CH₃SH → [Ti with 1 SCH₃, 1 H]. Its own record lists a doubt.", "r²SCAN+rVV10": -1.22, "HSE06-D3(BJ)": -1.34, "rev-vdW-DF2": -1.05, "RPBE": -0.16, "ωB97M-V": -1.17}], "agreement": {"margin": 0.03, "all methods but RPBE": {"on_each_member's_sign": {"agree": 2, "disagree": 0}, "on_each_pair's_order": {"agree": 1, "disagree": 0}}, "all methods": {"on_each_member's_sign": {"agree": 2, "disagree": 0}, "on_each_pair's_order": {"agree": 1, "disagree": 0}}, "HSE06-D3(BJ) against r²SCAN+rVV10": {"on_each_member's_sign": {"agree": 2, "disagree": 0}, "on_each_pair's_order": {"agree": 1, "disagree": 0}, "mean_difference": -0.12, "mean_absolute_difference_as_percent_of_the_mean_size": 6.8, "mean_absolute_difference_in_changes_between_members_as_percent_of_their_mean_size": 0.0}, "rev-vdW-DF2 against r²SCAN+rVV10": {"on_each_member's_sign": {"agree": 2, "disagree": 0}, "on_each_pair's_order": {"agree": 1, "disagree": 0}, "mean_difference": 0.23, "mean_absolute_difference_as_percent_of_the_mean_size": 13.1, "mean_absolute_difference_in_changes_between_members_as_percent_of_their_mean_size": 11.1}, "RPBE against r²SCAN+rVV10": {"on_each_member's_sign": {"agree": 2, "disagree": 0}, "on_each_pair's_order": {"agree": 1, "disagree": 0}, "mean_difference": 1.1, "mean_absolute_difference_as_percent_of_the_mean_size": 62.8, "mean_absolute_difference_in_changes_between_members_as_percent_of_their_mean_size": 8.3}}}]}